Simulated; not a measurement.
{"formula": "RhSnS", "space_group": "P2_1/c", "property": "relaxed structure and formation energy", "method": {"name": "r²SCAN", "program": "dft", "known_error": "On compounds other than oxides and halides in our tests, it missed measured formation enthalpies by 0.06 eV per atom and volumes by 1.6% on average. Its competing phases and elements may have used any of our builds. Put on one zero, their energies agreed within 0.13 meV per atom in nine of ten, but about one magnetic run in fifty ended in another state."}, "notes": ["A learned potential took the relaxation's first steps, and DFT finished it. No distortion of lower symmetry was looked for, except any that an order of spins or orbitals brings, so the crystal may be unstable against one.", "The values with spin–orbit coupling rest on a further run, with no atom moved. All the others leave it out.", "The hull is built from a list of measured and predicted phases of these elements, in the same method. Most of those were relaxed by a learned potential and then loosely by DFT, which in a few left the potential's cell as it was.", "In our tests the cohesive energies of 22 transition metals missed by 0.4 eV per atom on average, and a compound carries its elements' errors in proportion.", "The formation energy is relative to fcc Rh, grey Sn and orthorhombic S₈.", "Our list of phases has no other structure of this formula, so none was compared."], "caution": "Some of these results are doubtful; see the notes after them.", "structure": {"cell": {"a": 6.234, "b": 6.208, "c": 6.264, "beta": 111.93}, "sites": [["Rh", "4e", 0.2024, 0.0128, 0.1945], ["Sn", "4e", 0.3516, 0.6319, 0.1272], ["S", "4e", 0.1499, 0.1313, 0.8186]], "relaxed_in": "r²SCAN", "before_relaxation": {"source": "a calculated one from the Alexandria database", "space_group": "P2_1/c", "cell": {"a": 6.279, "b": 6.247, "c": 6.309, "beta": 111.98}, "sites": [["Rh", "4e", 0.2013, 0.0143, 0.1948], ["Sn", "4e", 0.3515, 0.6327, 0.1281], ["S", "4e", 0.1508, 0.1318, 0.8198]]}}, "values": {"formation_energy_eV_per_atom": -0.608, "energy_above_hull_meV_per_atom": 0, "cohesive_energy_eV_per_atom": 4.49, "band_gap_eV": 0.25, "gap_is_direct": false, "least_direct_gap_eV": 0.61, "density_g_per_cm3": 7.49, "volume_Å3_per_atom": 18.74, "magnetic_order": "none", "formation_energy_with_spin_orbit_eV_per_atom": -0.605, "band_gap_with_spin_orbit_eV": 0.26, "least_direct_gap_with_spin_orbit_eV": 0.53, "dimensions_of_bonding": 3, "is_polar": false, "nearest_neighbours_Å": {"Rh–S": 2.34, "Sn–S": 2.61}, "neighbours": {"Rh": "3 S (1 at 2.34, 1 at 2.37 and 1 at 2.41 Å), 3 Sn (1 at 2.63, 1 at 2.67 and 1 at 2.68 Å) and 1 Rh at 2.78 Å", "Sn": "3 S (1 at 2.61, 1 at 3.32 and 1 at 3.34 Å), 3 Rh (1 at 2.63, 1 at 2.67 and 1 at 2.68 Å) and 1 Sn at 3.29 Å [3 more S at 3.58 to 3.63 Å]", "S": "3 Rh (1 at 2.34, 1 at 2.37 and 1 at 2.41 Å) and 3 Sn (1 at 2.61, 1 at 3.32 and 1 at 3.34 Å)"}, "lowest_mixture_of_other_formulas": [{"formula": "Rh2Sn3S3", "space_group": "R-3", "share_of_atoms": 0.615, "formation_energy_eV_per_atom": -0.637, "structure_is_from": "Alexandria"}, {"formula": "RhSn", "space_group": "Pnma", "share_of_atoms": 0.205, "formation_energy_eV_per_atom": -0.488, "structure_is_by_analogy": true}, {"formula": "Rh3S4", "space_group": "C2/m", "share_of_atoms": 0.179, "formation_energy_eV_per_atom": -0.619, "structure_is_from": "the Materials Project"}], "energy_above_that_mixture_meV_per_atom": -5}, "notes_on_the_results": {"notes": ["With a gap as narrow as this crystal's, r²SCAN can put the wrong valley lowest, as it does in Ge.", "Through its 3 S, Rh shares an edge with 1 Rh, and corners with 4 Rh (Rh–S–Rh 125 to 128°) and 9 Sn. Through its 3 S, Sn shares an edge with 1 Sn, and corners with 9 Rh and 4 Sn (Sn–S–Sn 74 to 129°).", "The RhSn in the mixture lies 27 meV per atom below a measured form, which is in space group P2_13 (COD 1538742).", "The relaxed crystal is itself among the listed phases, one from Alexandria.", "No moments survive from a start with parallel spins.", "The band gap is indirect, from a point near k = (0.35, 0, 0.23) to Γ. The least direct gap lies at a point near k = (0.42, 0.49, −0.53). Here k is in the reciprocal axes of the conventional cell.", "In r²SCAN, a gap as narrow as this crystal's is often half the real one, or less."]}, "run_times": {"relaxation_and_ground_state": ["The learned potential PET-MAD, first guess at the structure, which DFT may not use (12 atoms): 9 s on 4 vCPUs (Intel Xeon).", "r²SCAN single point, 6 runs (12 atoms): from 10 s (48 k-points, light settings) to 26 s (192 k-points) on 4 vCPUs (AMD EPYC), summing to 1.8 min.", "r²SCAN relaxation (12 atoms, 180 k-points, 7 steps): 16 s on 16 vCPUs (AMD EPYC).", "r²SCAN single point with band energies, 3 runs (12 atoms, 5×5×5 k-mesh): from 9 s (bands at 50 k-points) to 16 s (bands at 184 k-points) on 16 vCPUs (AMD EPYC), summing to 35 s.", "r²SCAN single point with band energies, 2 runs (12 atoms, 5×5×5 k-mesh): 20 s (bands at 25 k-points) and 23 s (bands at 30 k-points) on 4 vCPUs (AMD EPYC).", "r²SCAN+SOC single point with band energies (12 atoms, 48 k-points, bands at 16 k-points): 14 s on 16 vCPUs (AMD EPYC).", "Together these used 28 vCPU-minutes."]}}